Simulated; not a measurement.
{"formula": "Ca5Sn2N6", "space_group": "C2/m", "property": "relaxed structure and formation energy", "method": {"name": "r²SCAN", "program": "dft", "known_error": "On compounds other than oxides and halides in our tests, it missed measured formation enthalpies by 0.06 eV per atom and volumes by 1.6% on average. Its competing phases and elements may have used any of our builds. Put on one zero, their energies agreed within 0.13 meV per atom in nine of ten, but about one magnetic run in fifty ended in another state."}, "notes": ["A learned potential took the relaxation's first steps, and DFT finished it. No distortion of lower symmetry was looked for, except any that an order of spins or orbitals brings, so the crystal may be unstable against one.", "The values with spin–orbit coupling rest on a further run, with no atom moved. All the others leave it out.", "The hull is built from a list of measured and predicted phases of these elements, in the same method. Most of those were relaxed by a learned potential and then loosely by DFT, which in a few left the potential's cell as it was.", "A label such as Ca1 counts that element's sites, in the structure's order.", "The formation energy is relative to fcc Ca, grey Sn and N₂ molecules.", "The gap in r²SCAN is typically 20 to 30% too narrow, by our tests."], "caution": "Some of these results are doubtful; see the notes after them.", "values": {"formation_energy_eV_per_atom": -0.704, "energy_above_hull_meV_per_atom": 98, "cohesive_energy_eV_per_atom": 4.22, "band_gap_eV": 1.75, "gap_is_direct": true, "least_direct_gap_eV": 1.75, "density_g_per_cm3": 4.03, "volume_Å3_per_atom": 16.55, "magnetic_order": "none", "formation_energy_with_spin_orbit_eV_per_atom": -0.703, "band_gap_with_spin_orbit_eV": 1.75, "least_direct_gap_with_spin_orbit_eV": 1.75, "dimensions_of_bonding": 3, "is_polar": false, "nearest_neighbours_Å": {"Sn–N": 2.04, "Ca–N": 2.28}, "neighbours": {"Ca1": "4 N (2 at 2.36 and 2 at 2.68 Å, the nearest two 142° apart) [CaN₄, with angles of 97, 99, 131 and 142°; 2 more N at 3.27 Å]", "Ca2": "6 N (2 at 2.28, 2 at 2.74 and 2 at 3.07 Å, the nearest two 125° apart) and 2 Sn at 3.05 Å [CaN₆ octahedron, uneven bonds, angles 60 to 125°]", "Ca3": "5 N (3 at 2.55 and 2 at 2.61 Å) [CaN₅ square pyramid]", "Ca4": "6 N at 2.41 to 2.75 Å [CaN₆ octahedron, uneven bonds, angles 77 to 103°]", "Sn1": "4 N (2 at 2.04, 1 at 2.12 and 1 at 2.17 Å), 3 Ca (1 at 2.99 and 2 at 3.05 Å) and 1 Sn at 2.99 Å", "Sn2": "4 N (2 at 2.05, 1 at 2.08 and 1 at 2.16 Å) and 1 Sn at 2.89 Å [SnN₄, with angles of 94, 99 and 118°]", "N1": "2 Sn at 2.08 and 2.16 Å (86° apart) and 2 Ca at 2.54 Å", "N2": "2 Sn at 2.12 and 2.17 Å (88° apart) and 5 Ca (1 at 2.55, 2 at 2.75 and 2 at 3.07 Å)", "N3 and N4": "1 Sn at 2.04 to 2.05 Å and 5 Ca at 2.28 to 2.74 Å"}, "shortest_distances_of_other_pairs_Å": {"Ca–Sn": 2.97, "Ca–Ca": 3.15}, "lowest_mixture_of_other_formulas": [{"formula": "Ca4SnN4", "space_group": "P-1", "share_of_atoms": 0.692, "formation_energy_eV_per_atom": -0.89, "structure_is_from": "the Materials Project"}, {"formula": "CaSnN2", "space_group": "R-3m", "share_of_atoms": 0.308, "formation_energy_eV_per_atom": -0.604, "structure_is_from": "Alexandria"}], "energy_above_that_mixture_meV_per_atom": 98}, "structure": {"cell": {"a": 6.545, "b": 10.809, "c": 12.191, "beta": 93.76}, "sites": [["Ca", "4g", 0, 0.2343, 0], ["Ca", "4h", 0, 0.2546, 0.5], ["Ca", "4i", 0.0747, 0, 0.7188], ["Ca", "8j", 0.0434, 0.3266, 0.7579], ["Sn", "4i", 0.2938, 0, 0.4392], ["Sn", "4i", 0.3056, 0, 0.9366], ["N", "4i", 0.3784, 0, 0.1056], ["N", "4i", 0.3921, 0, 0.6085], ["N", "8j", 0.1756, 0.1578, 0.3689], ["N", "8j", 0.2113, 0.1627, 0.8634]], "relaxed_in": "r²SCAN", "before_relaxation": {"source": "a guess, made by putting other elements into another crystal's structure, and relaxing or resizing it with learned potentials", "space_group": "C2/m", "cell": {"a": 6.543, "b": 10.863, "c": 12.24, "beta": 93.89}, "sites": [["Ca", "4g", 0, 0.2253, 0], ["Ca", "4h", 0, 0.252, 0.5], ["Ca", "4i", 0.0726, 0, 0.7193], ["Ca", "8j", 0.0443, 0.3252, 0.7578], ["Sn", "4i", 0.2952, 0, 0.4391], ["Sn", "4i", 0.3121, 0, 0.9339], ["N", "4i", 0.3711, 0, 0.104], ["N", "4i", 0.3916, 0, 0.6084], ["N", "8j", 0.1754, 0.1569, 0.369], ["N", "8j", 0.2146, 0.1622, 0.8629]]}}, "notes_on_the_results": {"notes": ["Through its 4 to 6 N, each Ca shares faces with 0 to 2 Ca and 0 to 2 Sn, edges with 3 to 6 Ca and 0 to 2 Sn, and corners with 6 to 12 Ca (Ca–N–Ca 105 to 158°) and 2 to 4 Sn. Through its 4 N, Sn1 shares faces with 2 Ca, edges with 3 Ca and 1 Sn, and corners with 8 Ca. Through its 4 N, Sn2 shares edges with 3 Ca and 1 Sn, and corners with 8 Ca.", "Learned potentials relaxed some other structures of this formula and put them higher, and DFT didn't calculate them, so one may still be lower. The nearest is in space group C2/c, and is estimated to lie about 35 meV per atom higher.", "The relaxed crystal is itself among the listed phases, one built by analogy with a form of Ca₅Si₂N₆.", "No moments survive from a start with parallel spins.", "The band gap is direct, at Γ."]}, "run_times": {"relaxation_and_ground_state": ["The learned potential PET-MAD, first guess at the structure, which DFT may not use (26 atoms): 14 s on 4 vCPUs (Intel Xeon).", "r²SCAN single point, 2 runs (26 atoms): 11 s (24 k-points, spin-polarised) and 14 s (108 k-points) on 16 vCPUs.", "r²SCAN single point (26 atoms, 18 k-points): 13 s on 4 vCPUs (AMD EPYC).", "r²SCAN relaxation (26 atoms, 24 k-points, 7 steps): 9 s on 16 vCPUs (Intel Xeon).", "r²SCAN single point with band energies, 2 runs (26 atoms, 24 k-points): 8 s (bands at 11 k-points) and 17 s (bands at 80 k-points) on 16 vCPUs (AMD EPYC).", "r²SCAN+SOC single point with band energies (26 atoms, 18 k-points, bands at 11 k-points): 13 s on 16 vCPUs (AMD EPYC).", "Together these used 21 vCPU-minutes."]}}